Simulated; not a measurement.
{"series": "The resistance of the (21-34) twin boundary in WC type conductors", "what_changes": "the conductor, and with it any crystal structure and the boundary's lowest form, such as which element lies on its plane", "about": "These values are gathered from the members' own records, and the series may have further members that aren't given here. A pair of members is compared in the methods that have both. The methods disagree on it if two put it in opposite orders, each by more than any stated margin, and it's otherwise too close to tell if one is within that margin. Signs are counted likewise. A percentage is null where the mean size is within the margin. Agreement between methods doesn't show that they're right.", "quantities": [{"quantity": "the specific resistance at 300 K, in fΩ m²", "methods_and_checks": [{"for": ["MoP (WC type)"], "about": "Landauer transmission from plane-wave DFT, in r²SCAN, PBEsol and LAK (the meta-GGA of Lebeda, Aschebrock and Kümmel), across one flat, ordered boundary that r²SCAN relaxed from potentials' proposals. The resistance leaves out the perfect crystals' ballistic one. We found no usable measurement of the resistance of a boundary or fault in such a compound. On elemental metals' clean boundaries this method missed its lab check, as in earlier studies, since real polycrystals resisted up to several times as much."}, {"for": ["TaN (WC type)"], "about": "Landauer transmission from plane-wave DFT, in r²SCAN, PBEsol and LDA, across one flat, ordered boundary that r²SCAN relaxed from potentials' proposals. The resistance leaves out the perfect crystals' ballistic one. We found no usable measurement of the resistance of a boundary or fault in such a compound. On elemental metals' clean boundaries this method missed its lab check, as in earlier studies, since real polycrystals resisted up to several times as much."}, {"for": ["WC (WC type)"], "about": "Landauer transmission from plane-wave DFT, in r²SCAN, PBEsol, LAK (the meta-GGA of Lebeda, Aschebrock and Kümmel) and PBEsol+SOC (with spin–orbit coupling), across one flat, ordered boundary that r²SCAN relaxed from potentials' proposals. The resistance leaves out the perfect crystals' ballistic one. We found no usable measurement of the resistance of a boundary or fault in such a compound. On elemental metals' clean boundaries this method missed its lab check, as in earlier studies, since real polycrystals resisted up to several times as much."}], "members": [{"member": "MoP (WC type)", "r²SCAN": 1.84, "PBEsol": 1.75, "LAK": 1.95}, {"member": "TaN (WC type)", "note": "Few or none of the search's random starts led straight to this form, so a lower one may well exist. In r²SCAN, PBEsol and LDA: a crystal has few channels. In LDA: the program warned of lost moment.", "r²SCAN": 122.0, "PBEsol": 85.6, "LDA": 91.0}, {"member": "WC (WC type)", "r²SCAN": 9.33, "PBEsol": 8.38, "LAK": 10.0, "PBEsol+SOC": 8.19}], "agreement": {"margin": 0.02, "all methods": {"on_each_member's_sign": {"agree": 3, "disagree": 0}, "on_each_pair's_order": {"agree": 3, "disagree": 0}}, "PBEsol against r²SCAN": {"on_each_member's_sign": {"agree": 3, "disagree": 0}, "on_each_pair's_order": {"agree": 3, "disagree": 0}, "mean_difference": -12.5, "mean_absolute_difference_as_percent_of_the_mean_size": 28.1, "mean_absolute_difference_in_changes_between_members_as_percent_of_their_mean_size": 30.2}, "LAK against r²SCAN": {"on_each_member's_sign": {"agree": 2, "disagree": 0}, "on_each_pair's_order": {"agree": 1, "disagree": 0}, "mean_difference": 0.39, "mean_absolute_difference_as_percent_of_the_mean_size": 7.0, "mean_absolute_difference_in_changes_between_members_as_percent_of_their_mean_size": 7.5}}}]}